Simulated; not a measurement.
{"subject": "Diffusion of one Ru adatom on Cu(111) with Ni in a quarter of its top layer", "series": ["Adatoms on Cu(111) with Ni in a quarter of its top layer, in which the adatom changes", "Ru adatoms on Cu(111), with a solute in a quarter of its top layer, in which the solute changes"], "substrate": "The cell has Cu₆₀Ni₄ and one adatom, in 10.07 × 10.07 Å at 60°, and is 21.7 Å high. It was cut from the fcc crystal (a = 3.561 Å in r²SCAN+rVV10), with close-packed rows along x, and its lowest 32 atoms are held. The added element's arrangement is a chosen model, p(2×2), and wasn't compared with others, such as mixed, clustered or misfitted ones. The clean slab was relaxed in each semilocal method, also from one random shake, which found nothing lower by over 0.02 eV. No other reconstruction was tried, whatever the real face does.", "method": {"r²SCAN+rVV10": "Plane-wave PAW in the DFT code, with a cutoff of 510 eV (the middle of a smooth one), 3 × 3 k-points centred on Γ, Gaussian smearing of 0.15 eV extrapolated to zero, and a dipole correction. Spin is collinear, with a free moment. Each site and saddle is converged to 0.03 eV/Å on DFT's own forces, and each saddle's DFT curvature along its path is negative or nearly zero, unless a doubt says otherwise. Forces had an SCF tolerance of 1e-6 eV an atom, which is looser than the default. Each energy had the default, and the program's search for lower electronic states.", "PBEsol": "Converged in the same way at its own lattice constant (+0.1%), with a cutoff of 420 eV. Its points began at r²SCAN+rVV10's, and it had no search of its own for other sites or paths.", "RPBE": "Converged in the same way at its own lattice constant (+3.2%), with a cutoff of 420 eV. Its points began at r²SCAN+rVV10's, and it had no search of its own for other sites or paths.", "search": "The learned potential PET-OMat-S v1.0.0, corrected to this case's 18 r²SCAN+rVV10 points, proposed the structures. From 10 unlike places it found 3 sites and traced 6 paths between sites, and 6 exchanges with one surface atom, of which DFT followed the lowest if it came within about 0.6 eV of the hops. Every energy here is DFT's, but which sites a saddle joins, and the stability of each point in other directions, rest on that corrected potential. An exchange that DFT didn't follow can still end far below the adatom's lowest site.", "left_out": "The energies have no zero-point or thermal part, and no spin–orbit coupling. The cell is neutral, and the surface has no defects but those named."}, "known_errors": ["No measurement on a strained, capped, alloyed or partly covered metal was compared. Against 87 measured barriers on flat faces, mostly of metals, r²SCAN+rVV10's median error is 26% (0.08 eV), more often too high than too low, which misses our mark of 20%. Between cases that share an adatom or a substrate and differ by over 0.1 eV, it has the right order in 169 of 186 pairs, with a mean error of 47% of the mean difference. The measurements have errors too, and those of different laboratories sometimes differ severalfold. On the 67 that all three have, the median errors are 25% in r²SCAN+rVV10, 26% in PBEsol and 19% in RPBE.", "Against 26 measured adsorption energies of metal atoms, nearly all on metals, r²SCAN+rVV10's median error is 26% (0.53 eV; always guessing the measured median gives 15%), and it binds too strongly in 21. That misses our mark of 10%.", "A harder search from other starts, begun on another potential, was made for 24 random cases of this sort. It changed none of 31 barriers by over 0.03 eV, and 2 more had a value in only one of the searches. Rearranged structures are only met by chance, and it met one over 0.1 eV below the usual search's lowest in 1 of those cases. In one its lowest site was 1.6 eV (20%) higher.", "In 15 random cases on flat metals, two more layers with a finer k-mesh and more vacuum changed barriers by a mean of 0.01 eV (2% of their mean size) and at most 0.03 eV, and adsorption energies by a mean of 0.04 eV (1% or less of their mean size) and at most 0.14 eV. In 1 case the larger cell gave no barrier. In one more the two cells' lowest sites were unlike structures, 2.8 eV apart.", "In 11 random cases on flat metals, a wider cell changed barriers by a mean of 0.01 eV (3% of their mean size) and at most 0.07 eV, and adsorption energies by a mean of 0.04 eV (1% of their mean size) and at most 0.11 eV. In one more the two cells' lowest sites were unlike structures, 1.1 eV apart."], "meanings": "An adsorption energy is from the clean slab and the free atom, and is negative where the atom binds. A barrier for hopping is the highest saddle on the lowest route that was found from the adatom's lowest site to a copy of it, less that site's energy. A structure counts as rearranged, and not as a site, if an atom of the slab has left its place, or if the adatom lies over 2 Å below where it would touch the slab from above (by covalent radii).", "energies_eV": {"barrier for hopping, in the easiest direction": {"r²SCAN+rVV10": 0.577, "PBEsol": 0.558, "RPBE": 0.541}, "adsorption energy": {"r²SCAN+rVV10": -3.939, "PBEsol": -4.365, "RPBE": -3.181}}, "agreement_between_methods": ["The barrier for hopping spans 0.036 eV among these 3 methods, or 6% of their mean size.", "The adsorption energy spans 1.184 eV among these 3 methods, or 31% of their mean size.", "They agree on the sign of each energy that more than one of them gives."], "rates_per_second": {"about": "At 25, 100, 250 and 400 °C, for crossing one copy of that saddle from the site that its barrier counts from, by transition-state theory with no tunnelling or recrossing. Every method takes r²SCAN+rVV10's prefactors, which treat the adatom alone, on a held slab, as a quantum harmonic oscillator. The prefactors haven't been checked against measurements, and an error of 0.1 eV in a barrier changes a rate 49-fold at 25 °C and 5.6-fold at 400 °C.", "hopping, in the easiest direction": {"prefactor": "2.0e12, 2.0e12, 2.0e12, 2.0e12 (from vibrations of 1.2, 3.2 and 5.6 THz at the site, and 2.3 and 4.8 THz across the saddle)", "r²SCAN+rVV10": "3.5e2, 3.2e4, 5.5e6, 9.4e7", "PBEsol": "7.4e2, 5.8e4, 8.3e6, 1.3e8", "RPBE": "1.4e3, 9.8e4, 1.2e7, 1.8e8", "fastest_over_slowest": "4.1, 3.1, 2.2, 1.9"}}, "routes_in_r²SCAN+rVV10": {"barrier for hopping, in the easiest direction": "Routes of this height span the whole plane. On the corrected potential one of them has 5 moves, of 1.9, 2.0, 0.4, 0.6 and 0.4 Å, and advances by (2.5, -4.3) Å."}, "sites_and_saddles_in_r²SCAN+rVV10": {"lowest site": {"place": "0.3 Å from a bridge", "nearest_neighbours_A": "1 Ni at 2.23, 1 Cu at 2.43, 1 Cu at 2.60", "height_over_the_clean_slab's_outermost_atom_A": 1.77, "most_displaced_atom_of_the_slab": "Ni, by 0.11 Å", "adatom's_Bader_charge_e": 0.09, "adatom's_Hirshfeld_moment_muB": 2.62, "cell's_moment_muB": 3.94, "change_in_the_work_function_eV": -0.55, "atoms_around_the_adatom_A": "Ru 0.00 0.00 0.00; Ni -0.35 1.08 -1.92; Cu 1.01 -1.27 -1.80; Cu -1.56 -1.19 -1.70; Cu 2.17 0.97 -1.68; Cu -2.84 0.99 -1.74; Cu 0.95 3.19 -1.76; Cu -0.31 -3.39 -1.76; Cu 0.95 0.27 -3.83; Cu -1.58 3.20 -1.77; Cu 3.48 -1.19 -1.77; Cu -1.58 0.26 -3.83"}, "saddle of the hop": {"energy_over_the_lowest_site_eV": 0.577, "place": "an hcp hollow (above an atom of the second layer)", "nearest_neighbours_A": "1 Cu at 2.42, 1 Cu at 2.43, 1 Cu at 2.44", "height_over_the_clean_slab's_outermost_atom_A": 1.86, "most_displaced_atom_of_the_slab": "Cu, by 0.09 Å", "adatom's_Bader_charge_e": 0.14, "adatom's_Hirshfeld_moment_muB": 2.67, "cell's_moment_muB": 3.33, "change_in_the_work_function_eV": -0.59, "adatom's_rough_share_of_the_motion_along_the_path": 0.79, "atoms_around_the_adatom_A": "Ru 0.00 0.00 0.00; Cu -1.31 0.73 -1.90; Cu 1.34 0.73 -1.89; Cu 0.02 -1.55 -1.88; Ni 0.02 2.86 -1.91; Ni -2.49 -1.48 -1.92; Ni 2.53 -1.48 -1.92; Cu 0.02 -0.03 -3.91"}, "other site 1": {"energy_over_the_lowest_site_eV": 0.002, "place": "0.4 Å from a bridge", "nearest_neighbours_A": "1 Ni at 2.23, 1 Cu at 2.43, 1 Cu at 2.59", "height_over_the_clean_slab's_outermost_atom_A": 1.77, "most_displaced_atom_of_the_slab": "Ni, by 0.12 Å", "adatom's_Bader_charge_e": 0.09, "adatom's_Hirshfeld_moment_muB": 2.63, "cell's_moment_muB": 3.95, "change_in_the_work_function_eV": -0.55, "atoms_around_the_adatom_A": "Ru 0.00 0.00 0.00; Ni -0.32 -1.08 -1.92; Cu 1.03 1.28 -1.80; Cu -1.54 1.20 -1.70; Cu 2.19 -0.96 -1.69; Cu -2.81 -0.99 -1.74; Cu 0.98 -3.19 -1.76; Cu -0.29 3.39 -1.76; Cu -0.29 0.47 -3.82; Cu -1.56 -3.19 -1.77; Cu 3.51 1.20 -1.76"}}, "clean_surface": {"work_function_eV": {"r²SCAN+rVV10": 5.0, "PBEsol": 5.02, "RPBE": 4.66}, "top_layer's_d_band_centre_from_the_Fermi_level_eV": {"r²SCAN+rVV10": {"Cu": -2.49, "Ni": -1.05}}}, "free_atom": {"moment_muB": {"r²SCAN+rVV10": 4.0, "PBEsol": 4.0, "RPBE": 4.0}}, "run_times": ["r²SCAN+rVV10 relaxation of a bulk metal in the DFT code (1 atoms): 8 s on 8 vCPUs (AMD EPYC).", "r²SCAN+rVV10 relaxation of a clean slab (64 atoms): 502 s on 16 vCPUs (AMD EPYC).", "search for sites and paths on the learned potential PET-OMat-S v1.0.0 (65 atoms): 156 s on 8 vCPUs (Intel Xeon).", "r²SCAN+rVV10 single points that steer the search in the DFT code, 7 runs (65 atoms): 196 to 564 s each on 16 vCPUs (AMD EPYC, AMD EPYC 9755, Intel Xeon).", "search for sites and paths on the learned potential PET-OMat-S v1.0.0, corrected to the DFT points so far, 5 runs (65 atoms): 211 to 285 s each on 8 vCPUs (AMD EPYC).", "r²SCAN+rVV10 points that settle a minimum, and its search for lower states, in the DFT code, 3 runs (65 atoms): 455 to 1,070 s each on 16 vCPUs (AMD EPYC, Intel Xeon, Intel Xeon 6975P-C).", "r²SCAN+rVV10 points that settle a saddle, and its search for lower states, in the DFT code (65 atoms): 1,162 s on 16 vCPUs (Intel Xeon).", "r²SCAN+rVV10 single point of a clean slab, with the search for lower states, in the DFT code (64 atoms): 1,170 s on 16 vCPUs (AMD EPYC).", "r²SCAN+rVV10 states of a free atom in the DFT code (1 atoms): 43 s on 8 vCPUs (AMD EPYC).", "r²SCAN+rVV10 single points for the adatom's vibrations in the DFT code, 2 runs (65 atoms): 983 to 1,404 s each on 16 vCPUs (AMD EPYC 9755, Intel Xeon).", "PBEsol relaxation of a bulk metal in the DFT code (1 atoms): 7 s on 8 vCPUs (AMD EPYC).", "PBEsol relaxation of a clean slab, 2 runs (64 atoms): 30 to 295 s each on 16 vCPUs (AMD EPYC).", "PBEsol single point of a clean slab, with the search for lower states, in the DFT code (64 atoms): 412 s on 16 vCPUs (Intel Xeon).", "PBEsol states of a free atom in the DFT code (1 atoms): 14 s on 8 vCPUs (AMD EPYC).", "PBEsol points that settle a saddle, and its search for lower states, in the DFT code (65 atoms): 238 s on 16 vCPUs (AMD EPYC 9R45).", "PBEsol points that settle a minimum, and its search for lower states, in the DFT code, 2 runs (65 atoms): 475 to 747 s each on 16 vCPUs (AMD EPYC 9755, Intel Xeon).", "RPBE relaxation of a bulk metal in the DFT code (1 atoms): 6 s on 8 vCPUs (AMD EPYC).", "RPBE relaxation of a clean slab, 2 runs (64 atoms): 35 to 287 s each on 16 vCPUs (AMD EPYC).", "RPBE single point of a clean slab, with the search for lower states, in the DFT code (64 atoms): 261 s on 16 vCPUs (AMD EPYC).", "RPBE states of a free atom in the DFT code (1 atoms): 16 s on 8 vCPUs (AMD EPYC).", "RPBE points that settle a saddle, and its search for lower states, in the DFT code (65 atoms): 636 s on 16 vCPUs (Intel Xeon).", "RPBE points that settle a minimum, and its search for lower states, in the DFT code, 2 runs (65 atoms): 321 to 376 s each on 16 vCPUs (AMD EPYC)."]}